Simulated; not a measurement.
{"formula": "RbTlIrF6", "space_group": "P-31c", "property": "electric field gradients and quadrupole couplings", "method": {"name": "r²SCAN", "program": "dft", "known_error": "These runs use the DFT code's usual PAW data, as the ground state did."}, "notes": ["The gradients are for atoms at rest. Vzz is the tensor's principal value of largest size. A coupling is the size of eQVzz/h, for the isotope's tabulated quadrupole moment Q (Stone, IAEA, INDC(NDS)-0833, 2021).", "Spin–orbit coupling is left out, which can move the gradients at and beside Tl and Ir. In our tests it moved some heavy elements' by next to nothing, and Bi's in Bi₂Se₃ by over half.", "We haven't compared a gradient at Tl with measurement, so the known error doesn't cover it.", "The gradient at Ir depends on how its open d shell is filled, which spin–orbit coupling, left out here, can change. In our tests on four salts of Fe with nearly degenerate d orbitals, the splittings were mostly 1.6 to 3 times too large.", "The remaining notes are on the crystal's structure and ground state.", "The magnetic orders were compared without spin–orbit coupling, which is strong on Ir, and can change which is lowest.", "r²SCAN can choose the wrong magnetic order, or give one to a crystal that really has none."], "caution": "The crystal's structure or ground state is in some doubt; see the notes after the results.", "structure": {"cell": {"a": 6.789, "c": 8.007}, "sites": [["Rb", "2c", "1/3", "2/3", 0.25], ["Tl", "2b", 0, 0, 0], ["Ir", "2d", "2/3", "1/3", 0.25], ["F", "12i", 0.0974, 0.4235, 0.6163]], "relaxed_in": "r²SCAN", "starting_structure": "a calculated one from the Alexandria database"}, "values": {"sites": {"Rb": {"Vzz_1e21_V_per_m2": 1.82, "asymmetry": 0.01, "isotope": "87Rb", "quadrupole_coupling_size_MHz": 5.88, "highest_NQR_line_MHz": 2.94}, "Tl": {"Vzz_1e21_V_per_m2": 10.1, "asymmetry": 0.5}, "Ir": {"Vzz_1e21_V_per_m2": -44.8, "asymmetry": 0.31, "Vzz_axis": "at 81° to its shortest bond (to F)", "isotope": "191Ir", "quadrupole_coupling_size_MHz": 884, "highest_NQR_line_MHz": 449}, "F": {"Vzz_1e21_V_per_m2": 17.7, "asymmetry": 0.06}}}, "ground_state": {"method": "r²SCAN", "program": "dft", "energy_above_hull_meV_per_atom": 44, "magnetic_order": "antiferromagnetic", "kind_of_order_is_decided_in_this_method": false}, "notes_on_the_results": {"notes": ["By Löwdin's projections in the DFT code, Ir's d orbitals hold 6.73 electrons, and dxy + dx²−y² − (dxz + dyz)/2 − dz² is −0.69, with z along the axis of Vzz. These counts move charge from anions to cations, so they compare only between sites with like neighbours, and to about 0.03 electron. A positive imbalance makes Vzz more positive, but uneven p orbitals, which aren't counted, often outweigh it.", "The gradient at Ir is less sure than the known error says.", "The gradients are those of the magnetic state, whose order, uneven filling of the orbitals or slight distortion can give a site a gradient or an asymmetry that the structure's symmetry forbids. Where it makes a site's atoms differ, the largest is given. Vzz runs from +15.9 to +17.7 at F. An NQR line leaves out the hyperfine field of that order, which would split it.", "The remaining notes are on the crystal's structure and ground state.", "The magnetic order is undecided, since the lowest states are too close to rank with confidence.", "A distortion to a lower symmetry strains the crystal by up to 0.7% and shifts atoms by up to 0.06 Å, which is averaged out in the structure that is given.", "Without a U, the gap in r²SCAN of a compound with moments on an open d shell can be several times too narrow.", "We don't give the band gap with spin–orbit coupling, which is in doubt."]}, "run_times": {"this_property": ["r²SCAN single point with electric field gradients (36 atoms, 72 k-points, spin-polarised): 3.0 min on 16 vCPUs (Intel Xeon).", "r²SCAN single point (36 atoms, 72 k-points, spin-polarised): 3.4 min on 16 vCPUs (Intel Xeon).", "Together these used 1.7 vCPU-hours."]}}